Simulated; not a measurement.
{"formula": "Rb2PaNpO6", "space_group": "P4/mmm", "property": "band gap", "method": {"name": "HSE06, without phonons or spin–orbit coupling", "program": "dft", "known_error": "We have no test on such magnets, and in our tests on four magnetic dioxides of actinides HSE06 missed the measured gap by 0.3 eV on average."}, "notes": ["Whether the gap is direct is judged in the zone of the magnetic cell, which is twice as large as the crystal's primitive cell and folds its bands.", "HSE06 with spin–orbit coupling isn't set up here for magnets.", "Spin–orbit coupling, which is left out, splits a partly filled f shell, and may change this gap markedly.", "The remaining notes are on the crystal's structure and ground state.", "Few compounds of Pa have been made, so a missing competing phase is likelier than usual.", "A partly filled 5f shell has several states in r²SCAN, and a calculation can end in one that is up to 0.1 eV per atom above the lowest, with another gap and another ranking of the magnetic orders.", "The ground state's moments on neptunium are the spins alone, without the orbital moments that spin–orbit coupling brings. The real moments on neptunium, and their order, may be quite different, or they may vanish.", "r²SCAN puts the filled 5f levels of neptunium too high and the empty ones too low, so the real gap may be much wider than r²SCAN's, as it was by 1.5 to 2 eV in our tests of three dioxides.", "The ground state's two gaps alone don't show whether spin–orbit coupling has inverted the bands.", "r²SCAN can choose the wrong magnetic order, or give one to a crystal that really has none."], "structure": {"cell": {"a": 4.349, "c": 8.661}, "sites": [["Rb", "2g", 0, 0, 0.2574], ["Pa", "1c", 0.5, 0.5, 0], ["Np", "1d", 0.5, 0.5, 0.5], ["O", "2e", 0, 0.5, 0.5], ["O", "2f", 0, 0.5, 0], ["O", "2h", 0.5, 0.5, 0.2543]], "relaxed_in": "r²SCAN", "starting_structure": "a calculated one from the Alexandria database"}, "values": {"band_gap_eV": 2.97, "gap_type": "indirect", "least_direct_gap_eV": 3.03, "band_gap_with_spin_orbit_eV": null}, "ground_state": {"method": "r²SCAN", "program": "dft", "energy_above_hull_meV_per_atom": 44, "band_gap_eV": 0.73, "band_gap_with_spin_orbit_eV": 0.32, "magnetic_order": "antiferromagnetic"}, "notes_on_the_results": {"notes": ["The remaining notes are on the crystal's structure and ground state.", "A run with spin–orbit coupling can settle in several states, so it was started both afresh and from the saved density of a run without the coupling. The start from the density gives the values with the coupling, since it ended 70 meV per Np atom below the fresh start, which had no gap, or one under 0.05 eV. These starts can't rule out a still lower state. Each run that read the density was on the DFT code, and its time includes a repeat of the run that saved it."]}, "run_times": {"this_property": ["HSE06 single point with band energies, 2 runs (20 atoms, 32 k-points, bands at 3 k-points, spin-polarised): 3.6 to 4.5 min each on 16 vCPUs (Intel Xeon).", "PBEsol+U single point, 2 runs (20 atoms, 9 k-points, spin-polarised): 8 to 9 s each on 4 vCPUs (AMD EPYC).", "PBEsol+U search for the lowest filling of the orbitals (20 atoms, 9 k-points, spin-polarised, light settings): 32 s on 4 vCPUs (AMD EPYC).", "Together these used 2.2 vCPU-hours."]}}